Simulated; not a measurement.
{"formula": "FeOCl", "space_group": "Pmmn", "property": "the elastic constants, and the bulk, shear and Young's moduli", "method": {"name": "small strains, starting from the crystal as relaxed in rev-vdW-DF2", "program": "VASP 6.6.1", "run_in": "rev-vdW-DF2", "as_run": ["VASP strained the relaxed crystal, in rev-vdW-DF2."], "by_quantity": ["bulk modulus: rev-vdW-DF2, Hill's mean"], "in_general": "The cell is strained slightly along each independent direction, its atoms are relaxed, and the elastic constants are read from the stresses, in the ground state's own method and magnetic order. The moduli are Hill's means for a dense polycrystal at 0 K. They say how a perfect crystal gives at first, and nothing of when it yields or breaks. Our DFT code, VASP or ABINIT gives the forces and stresses, and our own scripts fit the constants to them. Outside our DFT code they also relax the atoms, and they correct VASP's stress for its cutoff."}, "notes": ["VASP strained the relaxed crystal, in rev-vdW-DF2."], "caution": "Some of these results are doubtful; see the notes after them.", "structure": {"origin_choice": 2, "cell": {"a": 3.359, "b": 3.658, "c": 7.86}, "sites": [["Fe", "2a", 0.25, 0.25, 0.1208], ["O", "2b", 0.25, 0.75, 0.0518], ["Cl", "2b", 0.25, 0.75, 0.6695]], "relaxed_in": "rev-vdW-DF2", "starting_structure": "a measured one from the Crystallography Open Database"}, "values": {"bulk_modulus_in_GPa": 39, "shear_modulus_in_GPa": 24, "Young's_modulus_in_GPa": 60}, "notes_on_the_results": {"notes": ["Elastic constants in GPa (atoms relaxed under strains of about 1%, x along a and y in the plane of a and b, averaged over magnetic domains): C₁₁ = 126, C₁₂ = 52.1, C₁₃ = 14.6, C₂₂ = 142, C₂₃ = 11.4, C₃₃ = 31.0, C₄₄ = 11.7, C₅₅ = 14.1, C₆₆ = 46.3.", "A polycrystal, by Hill's mean: bulk modulus 39.1 GPa, shear modulus 24.2 GPa, Young's modulus 60.3 GPa, Poisson's ratio 0.24. The crystal is so anisotropic that the mean is only a rough guide, since Reuss's and Voigt's bounds put the bulk modulus between 27.7 and 50.6 GPa and the shear modulus between 19.3 and 29.1 GPa."]}, "run_times": {"this_calculation": ["The learned potential PET-OMat, finite-difference Hessian to precondition DFT's relaxation, 9 runs (12 atoms): 10 to 13 s each on 4 vCPUs (Intel Xeon), summing to 1.7 min.", "VASP, rev-vdW-DF2 relaxation in a fixed cell for the elastic constants, 9 runs (12 atoms, 1,152 k-points, spin-polarised): from 94 min (2 steps) to 3.9 h (4 steps) on 16 vCPUs, summing to 25 h.", "VASP, rev-vdW-DF2 single point for the elastic constants (12 atoms, 1,152 k-points, spin-polarised): 39 min on 16 vCPUs (Intel Xeon).", "Together these used 407 vCPU-hours."]}}